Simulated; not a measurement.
{"fragment": "H", "formula": "H", "covered_by": "Si*, 20 in the cell, or 14.8 a nm²", "face": "Mo₃Si(110)", "about": "Part of a network of reactions for the thermal atomic layer deposition of Mo3Si on itself. The slab was cut from the crystal at rev-vdW-DF2's lattice (a = 4.891 Å), and is 6.7 Å thick, with its lowest 44% of atoms held and Si outermost. In rev-vdW-DF2 it had the lowest surface energy of 15 endings of 5 low-index faces that aren't polar, each in its smallest cell, at chemical potentials midway between those of the film's equilibria with its two neighbouring solids. In rev-vdW-DF2's tests of this slab with Cl, CO and an adatom, a finer k-mesh than the energies' moved an energy of adsorption by up to 0.008 eV (0.5%), a wider cell (where the site was the same) by 0.005 eV (0.3%), and more held layers by 0.05 eV (3.1%), where the percentages are of those energies' mean size.", "method": "Plane-wave PAW DFT in our DFT code. rev-vdW-DF2 made the structures and vibrations, from starts that learned potentials proposed, and r²SCAN+rVV10, optB88-vdW and RPBE are single points on those structures. optB88-vdW is close kin to rev-vdW-DF2, so their agreement shows little. RPBE has no dispersion, so it binds large fragments too weakly, to the slab and to each other. A star marks what is adsorbed. Energies are electronic, with no zero-point energy unless they say so. PET-MAD ran with D3 dispersion. The slab is Mo48Si24, with its lowest 32 atoms held, in a cell of 1.35 nm² by 25 Å, with a dipole correction. Its k-mesh is 2×2 shifted for structures and 3×3 shifted for energies, which are extrapolated from a Gaussian smearing of 0.2 eV. Each energy had a search for lower electronic states. rev-vdW-DF2's also tested for a magnet, and the other methods have spin only where it found one. In a bond or a structure the slab's atoms are marked (s) and the layer's (l), and z is from the slab's highest atom under the layer alone. Atoms count as bonded within 1.22 times the sum of their covalent radii plus 0.1 Å, and hollows of different stacking aren't told apart. Wavenumbers are with the slab held still, so by the reduced mass the stretch of a bond to one of its atoms is too low, by up to about half where that atom is much the lighter. The layer is held still too, so the stretch of a heavy atom's bond to one of its light atoms can be several times too low. The layer serves as the surface. Its atoms stay near their places in the lowest arrangement found in which all touch the slab, and none of the slab's moves by over about 1.8 Å. Each energy is taken against that layer alone. Whatever the equation names is added to the whole layer. Whether such a layer would form, or last at a process's temperature, isn't tested here.", "the_layer_alone_in_rev-vdW-DF2": {"copies_by_their_bonds": {"Si to 3 Mo and 2 Si": 8, "Si to 2 Mo and 1 Si": 4, "Si to 1 Mo and 1 Si": 4, "Si to 2 Mo and 2 Si": 2, "Si to 1 Mo": 2}, "contacts_of_bonding_length_between_copies": {"Si–Si": 27}}, "known_errors": ["Against 9 binding energies of H, O and small molecules on Ru, Rh and Ir, derived from measurements, the mean absolute error was 0.33 eV (29% of the mean size) in rev-vdW-DF2, 0.49 (43%) in r²SCAN+rVV10, 0.33 (29%) in optB88-vdW and 0.29 (25%) in RPBE. In rev-vdW-DF2, all of them were too strong. RPBE's error is mostly that of NH₃ and two alkanes, which it binds too weakly or not at all. In rev-vdW-DF2, 7 differences between them of over 0.2 eV (0.61 on average) were 25% off, and 100% had the right sign. So rev-vdW-DF2 missed our pass mark (0.2 eV and 25%, with differences under 50% off and 85% right in sign). Trends between faces are barely tested. No measured case had a halogen, a precursor or a large ligand, or was on Mo or a compound.", "That check is of clean faces. Among spectators only two values were checked, water's binding among O on Ru and CO's barrier to burning among O on Rh (with 0.44 of a layer, against the measured 0.5), and the mean absolute error was 0.18 eV (20% of the mean size) in rev-vdW-DF2, 0.33 (37%) in r²SCAN+rVV10, 0.18 (21%) in optB88-vdW and 0.27 (30%) in RPBE. These are too few for a pass.", "A lower arrangement may exist. A fragment that is no step's reactant has seldom had such a start.", "Of 161 random states and tops on covered faces, a search twice as long from another seed found one lower by over 0.1 eV for 29 (18%), by 1.12 eV at most, and only a higher one for 25. It found one for 1 of the 2 that had none.", "In 14 random cases with no spin in the narrower cells, VASP's r²SCAN+rVV10 gave the saddles' heights over their two ends within 0.008 eV of this program's on average (1.0% of their mean size), and 0.04 eV at worst."], "search": "The learned potential PET-MAD relaxed 32 starts. Another learned potential relaxed the lowest again, with more starts. DFT relaxed 5 of the proposed structures.", "reaction": "0.5 H2(g) → H*", "its_energy_eV": {"covered": {"rev-vdW-DF2": -0.25, "r²SCAN+rVV10": -0.2, "optB88-vdW": -0.57, "RPBE": -0.17, "range": "0.40 eV, 134% of their mean size (0.37 eV without RPBE)", "signs": "agree"}, "clean": {"rev-vdW-DF2": -0.09, "r²SCAN+rVV10": -0.14, "optB88-vdW": -0.02, "RPBE": 0.07}}, "rise_from_the_clean_face_eV": {"rev-vdW-DF2": -0.16, "r²SCAN+rVV10": -0.06, "optB88-vdW": -0.55, "RPBE": -0.23, "range": "0.49 eV, 196% of their mean size (0.49 eV without RPBE)", "signs": "agree"}, "in_rev-vdW-DF2": {"bonded": "H to 1 Si", "bonded_on_the_clean_face": "H to 3 Mo", "bonds_to_the_slab_Å": {"H1–Si(l)": [1.5]}, "bader_charge_e": -0.62, "work_function_eV": {"the_layer_alone": 4.7, "with_it": 4.54}, "wavenumbers_cm-1": "489 542 2052", "structure_Å": "H1 0.00 0.00 4.48; Si(l) -0.01 0.09 2.98"}, "doubts": ["Some of these results are doubtful; see the notes after them."], "notes_on_the_results": {"doubts": ["H* moves distant atoms of the slab or the layer by up to 1.14 Å, so its energy may include a change of the face itself."]}, "run_times": ["a search for a fragment's layers with the learned potential PET-MAD (104 atoms): 2,033 s on 16 vCPUs (AMD EPYC).", "anneals by molecular dynamics, and relaxations with a learned potential, and not DFT (92 atoms): 119 s on one shared H100.", "relaxations with a learned potential, and not DFT, 2 runs (92 to 93 atoms): 2 to 10 s each on one shared H100.", "rev-vdW-DF2 relaxation of a slab in our DFT code, 10 runs (92 to 93 atoms): 72 to 497 s each on 16 vCPUs (AMD EPYC, Intel Xeon).", "rev-vdW-DF2 single point on a slab in our DFT code, with a search for lower electronic states, 4 runs (92 to 93 atoms): 17 to 721 s each on 16 vCPUs (AMD EPYC, Intel Xeon).", "a search for a fragment's poses with the learned potential PET-MAD (93 atoms): 83 s on 16 vCPUs (AMD EPYC).", "r²SCAN+rVV10 single point on a slab in our DFT code, with a search for lower electronic states, 2 runs (92 to 93 atoms): 210 to 275 s each on 16 vCPUs (Intel Xeon).", "optB88-vdW single point on a slab in our DFT code, with a search for lower electronic states, 2 runs (92 to 93 atoms): 53 to 67 s each on 16 vCPUs (AMD EPYC).", "RPBE single point on a slab in our DFT code, with a search for lower electronic states, 2 runs (92 to 93 atoms): 57 to 129 s each on 16 vCPUs (Intel Xeon).", "rev-vdW-DF2 force constants of an adsorbate by finite differences in our DFT code (93 atoms): 129 s on 16 vCPUs (Intel Xeon)."]}